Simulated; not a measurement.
{"formula": "Na3AlP2", "space_group": "Ibam", "property": "elastic stiffness", "method": {"name": "r²SCAN, from the stresses under strains of about 1% with the atoms relaxed, at 0 K", "program": "dft", "known_error": "In our tests of r²SCAN on semiconductors and insulators without moments, the bulk modulus was typically 6% from the measured one (167 crystals), and the shear modulus 4%, mostly too high (57)."}, "notes": ["The constants are the independent ones, in Voigt's notation, with x along a and y in the plane of a and b.", "The first three moduli are a polycrystal's, as Hill's means of Reuss's and Voigt's bounds, and they give the sound speeds and the Debye temperature. The hydrostatic bulk modulus is a single crystal's, in the limit of zero pressure. The minimum conductivity is Cahill's estimate of what vibrations alone would carry in the same solid fully disordered, at high temperature, and isn't the crystal's.", "An elastically stable crystal can still have unstable vibrations.", "The remaining notes are on the crystal's structure and ground state.", "The gap in r²SCAN is typically 20 to 30% too narrow, by our tests."], "structure": {"cell": {"a": 6.758, "b": 13.198, "c": 6.003}, "sites": [["Na", "4a", 0, 0, 0.25], ["Na", "8j", 0.1881, 0.3091, 0], ["Al", "4b", 0.5, 0, 0.25], ["P", "8j", 0.1975, 0.6013, 0]], "relaxed_in": "r²SCAN", "starting_structure": "a measured one from the Crystallography Open Database"}, "values": {"bulk_modulus_GPa": 29.6, "shear_modulus_GPa": 17.9, "young_modulus_GPa": 44.6, "poisson_ratio": 0.25, "elastically_stable": true, "elastic_constants_GPa": {"C11": 36.4, "C12": 23.4, "C13": 14.8, "C22": 60.9, "C23": 23.8, "C33": 56.8, "C44": 14.1, "C55": 23.3, "C66": 26.0}, "density_g_per_cm3": 1.96, "hydrostatic_bulk_modulus_GPa": 28.3, "bulk_modulus_bounds_GPa": [28.3, 30.9], "shear_modulus_bounds_GPa": [16.9, 18.8], "universal_anisotropy_index": 0.65, "bulk_over_shear_modulus": 1.66, "young_moduli_along_x_y_z_GPa": [26.7, 41.8, 46.3], "linear_compressibilities_along_x_y_z_per_TPa": [20.3, 4.55, 10.4], "longitudinal_sound_speed_km_per_s": 5.22, "transverse_sound_speed_km_per_s": 3.02, "mean_sound_speed_km_per_s": 3.35, "debye_temperature_K": 355, "minimum_lattice_thermal_conductivity_W_per_m_K": 0.79}, "measured": ["Measured: density 1.94 g/cm³ (orthorhombic, X-ray density).", "Measured: density 1.94 g/cm³ (orthorhombic, calculated from X-ray cell)."], "ground_state": {"method": "r²SCAN", "program": "dft", "energy_above_hull_meV_per_atom": 0, "magnetic_order": "none"}, "run_times": {"this_property": ["r²SCAN relaxation in a fixed cell for the elastic constants, 7 runs (12 atoms, 75 k-points): from 7 s (1 step) to 15 s (4 steps) on 16 vCPUs, summing to 73 s."]}}